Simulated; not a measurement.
{"step": "Al(CH3)I* → Al(CH3)* + I*", "face": "θ-CuAl₂(101)", "about": "Part of a network of reactions for the thermal atomic layer deposition of CuAl2 on itself. The slab was cut from the crystal at rev-vdW-DF2's lattice (a = 6.044, c = 4.870 Å), and is 6.3 Å thick, with its lowest 42% of atoms held and Al and Cu outermost. In rev-vdW-DF2 its surface energy is 20% above that of the lowest face that was tried, (001), at chemical potentials midway between those of the film's equilibria with its two neighbouring solids. In rev-vdW-DF2's tests of this slab with Cl, CO and an adatom, a finer k-mesh than the energies' moved an energy of adsorption by up to 0.03 eV (2.5%), a wider cell (where the site was the same) by 0.01 eV (1.1%), and more held layers by 0.11 eV (10.4%), where the percentages are of those energies' mean size. By rev-vdW-DF2's static energies this ending would take up more Al even at the film's Al-poor limit, so a lone fragment here binds to a face that would probably be partly covered. The film is taken to be this form of the crystal, though it may grow in another, or be amorphous.", "method": "Plane-wave PAW DFT in our DFT code. rev-vdW-DF2 made the structures and vibrations, from starts that learned potentials proposed, and r²SCAN+rVV10, optB88-vdW and RPBE are single points on those structures. optB88-vdW is close kin to rev-vdW-DF2, so their agreement shows little, and RPBE has no dispersion, so it binds large fragments too weakly. A star marks what is adsorbed. Each fragment is alone in its cell on a clean face, where a film that grows is crowded and rough. Energies are electronic, with no zero-point energy unless they say so. The slab is Al48Cu24, with its lowest 30 atoms held, in a cell of 1.41 nm² by 25 Å, with a dipole correction. Its k-mesh is 2×2 shifted for structures and 3×3 shifted for energies, which are extrapolated from a Gaussian smearing of 0.2 eV. Each energy had a search for lower electronic states. rev-vdW-DF2's also tested for a magnet, and the other methods have spin only where it found one. Wavenumbers are with the slab held still, so by the reduced mass the stretch of a bond to one of its atoms is too low, by up to about half where that atom is much the lighter. Reactants and products are each at their lowest found, and apart, from runs that aren't among those timed here. Atoms count as bonded within 1.22 times the sum of their covalent radii plus 0.1 Å, and hollows of different stacking aren't told apart.", "search": "The learned potential PET-MAD began 18 scans and 40 guesses with the bonds half made, and refined the lowest, which it also tried at 24 other places. Another learned potential climbed from 32 copies of the lowest tops. DFT tried 4 of the lowest paths, and a lower one may exist. Moves between sites and conformers are taken to be faster than the step. One calculator jumped between all these structures, which is the likely cause of any warning on its trajectory's energy.", "known_errors": ["Against 15 barriers of small molecules on Ru, Rh, Ir and NiAl, derived from measurements (three are those of functionals that match molecular beams, one of them RPBE), the mean absolute error was 0.41 eV (46% of the mean size) in rev-vdW-DF2, 0.50 (55%) in r²SCAN+rVV10, 0.35 (39%) in optB88-vdW and 0.16 (18%) in RPBE. On average rev-vdW-DF2 put the 7 from the gas 0.56 eV (77%) too low, the 5 splittings on the surface 0.29 eV (31%) too low and the 3 recombinations 0.28 eV (22%) too high. In rev-vdW-DF2, 29 differences between them of over 0.2 eV (0.87 on average) were 58% off, and 86% had the right sign. So rev-vdW-DF2 missed our pass mark (0.2 eV and 25%, with differences under 50% off and 85% right in sign). RPBE met it. Trends between faces are barely tested. No measured case had a halogen, a precursor or a large ligand, or was on Mo or a silicide.", "In all 26 whole reactions that were checked against tabulated enthalpies (of metal halides, carbonyls and RuO₄), all four methods put the way from the gaseous precursor to the film too far uphill, by a mean 1.6 to 1.9 eV a molecule (47% to 57% of the mean size). Their spread doesn't show this error, and how it's shared among the steps is unknown.", "A random 162 steps were searched again on PET-MAD alone, about three times as hard and from another seed. In rev-vdW-DF2 its top was over 0.1 eV lower (about 14% of a typical barrier) in 24, and that much higher in 11. Only 10 of the lower ones were converged saddles that lead to the products, and those were at most 0.5 eV lower.", "As a test of the program alone, VASP made r²SCAN+rVV10 single points on the same structures for 1099 steps of smaller fragments without spin. Its barriers differed from our DFT code's by a mean 0.004 eV (0.6% of their mean size), and by at most 0.03."], "outcome": "The top is a saddle that was converged on DFT's forces, with a negative curvature along its mode. DFT relaxations from its two sides gave the structures before and after it. Those could stop at 0.05 eV/Å, so either may be a shelf and no true minimum.", "top_above_the_reactants_eV": {"rev-vdW-DF2": 0.21, "r²SCAN+rVV10": 0.11, "optB88-vdW": 0.23, "RPBE": 0.25, "range": "0.14 eV, 70% of their mean size (0.12 eV without RPBE)"}, "reaction_energy_eV": {"rev-vdW-DF2": -0.13, "r²SCAN+rVV10": -0.26, "optB88-vdW": -0.04, "RPBE": -0.19, "range": "0.22 eV, 142% of their mean size (0.22 eV without RPBE)", "signs": "agree"}, "rates": {"about": "By transition-state theory, at kT/h over the highest in free energy of the top and the two sides, with no tunnelling, diffusion or count of equivalent paths. Where two fragments meet, a constant is per site, and is to be multiplied by both coverages. The adsorbate's atoms vibrate harmonically on a rigid slab, with imaginary modes and those under 50 cm⁻¹ raised to that, which understates the entropy of what is loosely bound.", "°C": [200, 300, 400], "forward": {"rev-vdW-DF2_zero_point_change_to_the_top_eV": -0.01, "rev-vdW-DF2_prefactor_over_the_top_at_300_°C_per_s": "3.4e+12", "log10_rate_constant_per_s": {"rev-vdW-DF2": [10.4, 10.8, 11.1], "r²SCAN+rVV10": [11.4, 11.6, 11.8], "optB88-vdW": [10.2, 10.6, 10.9], "RPBE": [10.0, 10.4, 10.8], "range": [1.4, 1.2, 1.0], "range_without_RPBE": [1.2, 1.0, 0.9]}}, "backward": {"rev-vdW-DF2_zero_point_change_to_the_top_eV": 0.0, "rev-vdW-DF2_prefactor_over_the_top_at_300_°C_per_s": "2.2e+12", "log10_rate_constant_per_s": {"rev-vdW-DF2": [8.7, 9.3, 9.8], "r²SCAN+rVV10": [8.3, 9.0, 9.5], "optB88-vdW": [9.5, 10.0, 10.3], "RPBE": [7.6, 8.5, 9.0], "range": [1.9, 1.5, 1.3], "range_without_RPBE": [1.2, 1.0, 0.8]}}}, "in_rev-vdW-DF2": {"apart": {"Al(CH3)I*": "Al to 1 Al and 1 Cu; I to 1 Al", "Al(CH3)*": "Al to 5 Al and 1 Cu", "I*": "I to 1 Al and 1 Cu"}, "along_the_path": {"before": {"eV_against_the_top_on_the_structures_mesh": -0.05, "parting_Al1–I6_Å": 2.8, "bonded": "Al to 2 Al and 1 Cu; I to 1 Al"}, "top": {"eV_against_the_top_on_the_structures_mesh": 0.0, "parting_Al1–I6_Å": 3.31, "bonded": "Al to 2 Al and 1 Cu; I to 1 Al"}, "after": {"eV_against_the_top_on_the_structures_mesh": -0.08, "parting_Al1–I6_Å": 4.35, "bonded": "Al to 2 Al and 1 Cu; I to 1 Al and 1 Cu"}}, "at_the_top": {"bonds_to_the_slab_Å": {"Al1–Cu(s)": [2.32], "Al1–Al(s)": [2.8, 3.07], "I6–Al(s)": [2.64]}, "own_bonds_Å": {"Al1–C2": 1.96, "C2–H3": 1.1, "C2–H4": 1.1, "C2–H5": 1.1}, "bader_charge_e": 0.05, "bader_charges_e": {"Al1": 1.39, "C2": -0.74, "H3": 0.02, "H4": 0.02, "H5": 0.02, "I6": -0.65}, "work_function_eV": {"clean": 4.6, "with_it": 4.39}, "d_band_centre_of_the_bonded_atoms_when_clean_eV": -3.3, "largest_move_of_a_slab_atom_Å": 0.19, "wavenumbers_cm-1": "41i 23 38 56 84 105 115 118 217 627 632 646 1162 1387 1389 2935 3019 3025", "structure_Å": "Al1 0.00 0.00 1.60; C2 0.34 0.67 3.40; H3 -0.27 0.13 4.14; H4 0.08 1.74 3.45; H5 1.40 0.56 3.67; I6 1.37 -2.93 2.30; Al(s) 1.04 0.93 -0.83; Cu(s) -1.07 -0.66 -0.35; Al(s) 0.52 -2.47 -0.15"}}, "run_times": ["a search for a fragment's poses with the learned potential PET-MAD (78 atoms): 422 s on 16 vCPUs (AMD EPYC).", "a search for a step's saddles with the learned potential PET-MAD (78 atoms): 562 s on 16 vCPUs (Intel Xeon).", "rev-vdW-DF2 search for a saddle and its ends in our DFT code, with the learned potential PET-MAD choosing the steps, 2 runs (78 atoms): 218 to 1,360 s each on 16 vCPUs (AMD EPYC, Intel Xeon).", "rev-vdW-DF2 relaxation of a slab in our DFT code (72 atoms): 53 s on 16 vCPUs (Intel Xeon).", "rev-vdW-DF2 single point on a slab in our DFT code, with a search for lower electronic states, 3 runs (72 to 78 atoms): 18 to 295 s each on 16 vCPUs (AMD EPYC, Intel Xeon).", "r²SCAN+rVV10 single point on a slab in our DFT code, with a search for lower electronic states, 2 runs (72 to 78 atoms): 186 to 322 s each on 16 vCPUs (AMD EPYC, Intel Xeon).", "optB88-vdW single point on a slab in our DFT code, with a search for lower electronic states, 2 runs (72 to 78 atoms): 32 to 38 s each on 16 vCPUs (AMD EPYC, Intel Xeon).", "RPBE single point on a slab in our DFT code, with a search for lower electronic states, 2 runs (72 to 78 atoms): 27 to 76 s each on 16 vCPUs (AMD EPYC, Intel Xeon).", "searches for saddles and their ends with a learned potential, and not DFT (78 atoms): 19 s on one shared H100.", "rev-vdW-DF2 force constants of an adsorbate by finite differences in our DFT code (78 atoms): 508 s on 16 vCPUs (AMD EPYC)."]}